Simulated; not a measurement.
{"formula": "Mg2In3Bi2", "space_group": "C2/m", "property": "relaxed structure and formation energy", "method": {"name": "r²SCAN+rVV10", "program": "our DFT code"}, "notes": ["The values with spin–orbit coupling rest on a further run, with no atom moved. All the others leave it out. In our tests on six compounds, our DFT code and VASP differed by 0.01 eV per atom on average in the coupling's effect on the formation energy.", "The hull is built from a list of measured and predicted phases of these elements, in the same method. Most of those were relaxed by a learned potential and then loosely by DFT, which in a few left the potential's cell as it was.", "Without spin–orbit coupling, which lowers free atoms of Tl, Pb, Bi and Po, the cohesive energy is too high.", "The states at the Fermi level are averaged over about 0.1 eV.", "A label such as In1 counts that element's sites, in the structure's order.", "The formation energy is relative to hcp Mg, fcc In and rhombohedral Bi.", "Our list of phases has no other structure of this formula, so none was compared."], "structure": {"cell": {"a": 12.187, "b": 4.465, "c": 6.993, "beta": 99.66}, "sites": [["Mg", "4i", 0.1385, 0, 0.4177], ["In", "2a", 0, 0, 0], ["In", "4i", 0.3107, 0, 0.8496], ["Bi", "4i", 0.387, 0, 0.3002]], "relaxed_in": "r²SCAN+rVV10", "before_relaxation": {"source": "a calculated one from the Alexandria database", "space_group": "C2/m", "cell": {"a": 11.221, "b": 4.792, "c": 7.186, "beta": 92.36}, "sites": [["Mg", "4i", 0.1358, 0, 0.4207], ["In", "2a", 0, 0, 0], ["In", "4i", 0.2984, 0, 0.8529], ["Bi", "4i", 0.4057, 0, 0.3037]]}}, "values": {"formation_energy_eV_per_atom": -0.04, "energy_above_hull_meV_per_atom": 115, "cohesive_energy_eV_per_atom": 2.42, "band_gap_eV": 0.0, "states_at_fermi_level_per_eV_per_atom": 0.34, "unenhanced_sommerfeld_coefficient_mJ_per_K2_per_mol_of_atoms": 0.81, "density_g_per_cm3": 7.18, "volume_Å3_per_atom": 26.8, "magnetic_order": "none", "formation_energy_with_spin_orbit_eV_per_atom": -0.029, "band_gap_with_spin_orbit_eV": 0.0, "states_at_fermi_level_with_spin_orbit_per_eV_per_atom": 0.34, "dimensions_of_bonding": 3, "is_polar": false, "nearest_neighbours_Å": {"Mg–Bi": 3.03, "Mg–In": 3.04}, "neighbours": {"Mg": "5 Bi (2 at 3.03, 1 at 3.27 and 2 at 3.77 Å), 4 In (2 at 3.04, 1 at 3.12 and 1 at 3.38 Å) and 3 Mg (2 at 3.56 and 1 at 3.74 Å)", "In1": "2 Mg at 3.12 Å, 4 In at 3.26 Å and 4 Bi at 3.50 Å", "In2": "3 Mg (2 at 3.04 and 1 at 3.38 Å), 3 Bi (1 at 3.13 and 2 at 3.32 Å) and 4 In (2 at 3.26 and 2 at 3.56 Å)", "Bi": "5 Mg (2 at 3.03, 1 at 3.27 and 2 at 3.77 Å), 5 In (1 at 3.13, 2 at 3.32 and 2 at 3.50 Å) and 1 Bi at 3.58 Å"}, "lowest_mixture_of_other_formulas": [{"formula": "Mg3Bi2", "space_group": "P-3m1", "share_of_atoms": 0.476, "formation_energy_eV_per_atom": -0.31, "structure_is_from": "the Materials Project"}, {"formula": "In", "share_of_atoms": 0.333}, {"formula": "InBi", "space_group": "F-43m", "share_of_atoms": 0.191, "formation_energy_eV_per_atom": -0.04, "structure_is_from": "the Materials Project"}], "energy_above_that_mixture_meV_per_atom": 115}, "notes_on_the_results": {"notes": ["DFT reaches this structure both by itself and after a learned potential has taken the relaxation's first steps. No distortion of lower symmetry was looked for, except any that an order of spins or orbitals brings, so the crystal may be unstable against one.", "The InBi in the mixture lies 13 meV per atom below a measured form, which is in space group P4/nmm (COD 9008957).", "No moments survive from a start with parallel spins."], "on_the_method": {"known_error": "On compounds with a large volume per atom in our tests, it missed measured formation enthalpies by 0.06 eV per atom and volumes by 1.7% on average. Its competing phases and elements may have used any of our builds. Put on one zero, their energies agreed within 0.13 meV per atom in nine of ten, but about one magnetic run in fifty ended in another state."}}, "run_times": {"relaxation_and_ground_state": ["The learned potential PET-MAD, first guess at the structure, which DFT may not use (7 atoms): 15 s on 4 vCPUs (AMD EPYC).", "Our DFT code, r²SCAN+rVV10 single point, 3 runs (7 atoms): from 11 s (192 k-points, light settings) to 14 s (50 k-points, spin-polarised) on 4 vCPUs (AMD EPYC), summing to 39 s.", "Our DFT code, r²SCAN+rVV10 single point, 2 runs (7 atoms): 7 s (192 k-points, spin-polarised, light settings) and 8 s (560 k-points) on 16 vCPUs (AMD EPYC).", "Our DFT code, r²SCAN+rVV10 relaxation, 5 runs (7 atoms): from 7 s (80 k-points, 2 steps) to 31 s (225 k-points, 14 steps) on 16 vCPUs (AMD EPYC), summing to 77 s.", "Our DFT code, r²SCAN+rVV10 single point with band energies (7 atoms, 288 k-points, bands at 353 k-points): 11 s on 16 vCPUs (AMD EPYC).", "Our DFT code, r²SCAN+rVV10 single point with density of states (7 atoms, 120 k-points, 960-point k-mesh for the density of states): 9 s on 16 vCPUs (AMD EPYC).", "Our DFT code, r²SCAN+rVV10+SOC single point with density of states (7 atoms, 120 k-points, 960-point k-mesh for the density of states): 31 s on 16 vCPUs (AMD EPYC).", "Together these used 42 vCPU-minutes."]}}